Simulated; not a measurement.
{"formula": "RbCdPO4", "space_group": "P2_1/m", "property": "refractive index and optical absorption", "method": {"name": "r²SCAN by independent particles, moved to HSE06's gap, without excitons, local fields, phonons or spin–orbit coupling", "program": "dft", "known_error": "In our tests on 54 crystals with direct gaps over 1.2 eV, it missed the refractive index measured below the gap by 3% on average, while Abbe numbers were about a quarter too high, and absorption near the edge was often only half the measured."}, "notes": ["The remaining notes are on the crystal's structure and ground state.", "The gap in r²SCAN is typically 20 to 30% too narrow, by our tests."], "values": {"refractive_index_at_long_wavelengths": 1.64, "electronic_permittivity": 2.69, "refractive_index_at_589_nm": 1.66, "refractive_index_at_589_nm_by_polarisation": {"at 28° from c": 1.64, "along b": 1.65, "at 10° from a": 1.68}, "birefringence_at_long_wavelengths": 0.036, "birefringence_at_589_nm": 0.038, "abbe_number": 60, "onset_of_direct_absorption_at_1_per_μm_eV": 5.77, "onset_above_band_gap_eV": 0.96, "onset_of_direct_absorption_at_10_per_μm_eV": 6.52, "direct_absorption_at_589_nm_per_μm": 0, "efficiency_of_an_ideal_solar_cell_0.5_μm_thick_by_direct_absorption_percent": 0.0}, "structure": {"cell": {"a": 5.472, "b": 5.72, "c": 7.348, "beta": 107.5}, "sites": [["Rb", "2e", 0.1961, 0.25, 0.4342], ["Cd", "2e", 0.289, 0.25, 0.9664], ["P", "2e", 0.7377, 0.25, 0.8423], ["O", "2e", 0.9025, 0.25, 0.7053], ["O", "2e", 0.9149, 0.25, 0.0489], ["O", "4f", 0.4467, 0.5348, 0.1909]], "relaxed_in": "r²SCAN", "starting_structure": "a calculated one from the Alexandria database"}, "ground_state": {"method": "r²SCAN", "program": "dft", "energy_above_hull_meV_per_atom": 0, "magnetic_order": "none"}, "notes_on_the_results": {"notes": ["Every transition is moved up by 1.10 eV, which makes the least direct gap 4.92 eV, as in HSE06. The band gap in HSE06 is 4.82 eV, and without phonons nothing is absorbed between the two.", "The transition across r²SCAN's least direct gap, at Γ, is weak: its Kane energy 2|p|²/m is 0.05 eV, as a mean over polarisations. That is summed over the 3 transitions within about 0.03 eV of the lowest. The first transition at that point whose mean Kane energy is 1 eV or more lies 1.08 eV higher.", "Direct absorption that is under 1 per μm, but can still matter in a thick piece, begins at the least direct gap of 4.92 eV.", "Some polarisation reaches 1 per μm at 5.50 eV, and at 6.25 eV all of them do, a spread of 0.75 eV. The first polarisation lies along b and the last at 49° from a, 90° apart.", "Up to 12 eV, the mean ε₂, smoothed by 0.1 eV, has peaks of 1.1 at 7.4 eV and 2.7 at 9.9 eV.", "The onsets share the error of HSE06's gap. In our tests on crystals other than halides to which it gave 4 to 6 eV, HSE06 missed 14 measured band gaps by 0.4 eV on average, nearly always too narrow, and 28 edges of absorption by as much, either way."]}, "run_times": {"this_property": ["HSE06 single point with band energies (14 atoms, 24 k-points, bands at 6 k-points): 39 s on 16 vCPUs (Intel Xeon).", "r²SCAN single point with independent-particle optics (14 atoms, 72 k-points, 36-point k-mesh for the optics, 104 bands, k·p interpolation between the k-points): 49 s on 4 vCPUs (Intel Xeon).", "r²SCAN single point with independent-particle optics (14 atoms, 72 k-points, 1 k-point for the optics, 26 empty bands): 25 s on 4 vCPUs (Intel Xeon).", "Together these used 15 vCPU-minutes."]}}